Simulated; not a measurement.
{"formula": "InP", "space_group": "F-43m", "property": "a dopant's or impurity's charge states, levels and formation energy", "of": {"defect": "interstitial B"}, "series": ["Guests between the atoms in InP (F-43m)", "B between the atoms in different crystals"], "results": {"r²SCAN+rVV10": {"method": {"name": "r²SCAN+rVV10 supercell at one k-point, searched from several starting structures in PBEsol, corrected for its size, and set against HSE06's band edges, with the energies of the states that are stable or nearly so from a larger supercell of 128 atoms at four k-points", "program": "VASP 6.6.1 for the supercells and the alignment of the band edges, and our DFT code for the host's permittivities, gap in HSE06 and competing phases, with our own scripts for the search, the relaxations and the size correction", "known_error": "As it's run here, against 10 measured levels of interstitials (all in Si or Ge), this method was 0.08 eV off on average, or 7% of the gap (18% at worst), where guessing mid-gap is 27% off. Any that it didn't find in the gap (2) count as at its edge. That passed our mark. The tests of the method as it's run here weren't blind: the calculation, and our rules for which values count, were refined after results on those cases had been seen, though nothing was fitted to them. Formation energies were checked only for 8 interstitial 3d metals in Si, and were 0.43 eV (16%) from measured ones on average, and mostly too low.", "formation_energies": "They are VASP's, all raised by 0.01 eV, which is our DFT code's difference from it on single points at a charge of +1, each with its own elements. That is because VASP's PAW files here are lighter."}, "values": {"host_band_gap_in_HSE06_eV": 1.42, "stable_charges": [3, 1, 0], "transition_levels": [{"charges": "+3/+1", "above_valence_band_eV": 0.34, "below_conduction_band_eV": 1.08}, {"charges": "+1/0", "above_valence_band_eV": 1.3, "below_conduction_band_eV": 0.11}], "formation_energy_with_fermi_level_at_valence_band_top_eV": {"+3": 2.25, "+2": 2.79, "+1": 2.93, "0": 4.23, "-1": 5.71, "-2": 7.58}, "formation_energy_with_fermi_level_in_mid_gap_eV": 3.63, "growth_for_these_energies": {"favours_the_defect": "most", "chemical_potentials_from_elements_at_0_K_eV": {"B": -0.28}, "in_equilibrium_with": ["elemental In", "solid BP from the Materials Project"]}, "unpaired_electrons": {"+3": 0, "+1": 0, "0": 1}, "capture_of_a_carrier": {"check_of_the_relaxation_energy": {"method": "r²SCAN+rVV10 in VASP, on its own structures, corrected for each cell's size", "in_the_first_supercell_at_one_k_point_eV": 0.15, "in_128_atoms_with_four_k_points_eV": 0.24}, "doubt": "In r²SCAN+rVV10 a larger supercell with four k-points makes the relaxation energy 60% higher. Neither cell's value is known to be right. This capture's own is the first cell's, so it and the distance, Huang–Rhys factor, barrier and emission that go with it can't be trusted. The zero-phonon line doesn't depend on it.", "charge_before": 3, "captures": "electron", "zero_phonon_line_eV": 0.88, "relaxation_energy_eV": 0.15, "mean_phonon_energy_meV": 24, "huang_rhys_factor": null, "classical_barrier_to_nonradiative_capture_eV": null, "emission_peak_if_radiative_eV": null, "emission_width_at_300_K_eV": null}}, "bader_charges": {"method": "Bader's partition of r²SCAN+rVV10's density in our DFT code, on VASP's structures and spins, in units of e. They are usually much smaller than formal charges.", "doubt": "For this defect, or for many in silicon, our DFT code warned of the partition, or left some electrons in basins without a nucleus. So all these charges may be far off.", "by_the_cell's_charge": {"+3": {"guest": 0.42, "nearest_neighbours": [{"element": "P", "count": 3, "mean_charge": -0.9, "in_the_perfect_crystal": -0.97}]}, "+1": {"guest": -0.88, "nearest_neighbours": [{"element": "P", "count": 1, "mean_charge": 0.06, "in_the_perfect_crystal": -0.97}]}, "0": {"guest": -0.31, "nearest_neighbours": [{"element": "P", "count": 1, "mean_charge": -0.67, "in_the_perfect_crystal": -0.97}]}}}, "second_code": {"method": "Our DFT code repeated the stable states in r²SCAN+rVV10 as single points on VASP's structures and spins, with its own PAW files and its own energies of the elements. It then searched each for a lower electronic state, with the spin free and the atoms held. The structures, the band edges, any change in a larger supercell and any hydrogen-like estimate are taken from the first calculation, so those aren't checked.", "levels_above_valence_band": {"(+3/+1)": {"VASP_eV": 0.34, "dft_eV": 0.35, "difference_as_percent_of_the_gap": 1.1}, "(+1/0)": {"VASP_eV": 1.3, "dft_eV": 1.31, "difference_as_percent_of_the_gap": 0.3}}, "formation_energy_from_the_elements_in_mid_gap": {"VASP_eV": 3.35, "dft_eV": 3.35, "difference_as_percent": 0.2}, "search_by_charge": {"+3": "It found no state more than 0.05 eV lower.", "+1": "It found no state more than 0.05 eV lower.", "0": "It found no state more than 0.05 eV lower."}}, "g0w0": {"method": "Our DFT code ran G₀W₀ from r²SCAN, without spin–orbit coupling, on the host's own cell, with a k-mesh of 4×4×4, and on the defect's closed shells, with the supercell's 54 sites and one k-point. A closed shell's quasiparticle gives the level with the atoms held, and our own code corrects that for the cell's size, taking its charge as a point. VASP's energy of the relaxation that follows is added where an electron leaves, and subtracted where one arrives. A level that takes several electrons at once is the mean of its steps. These levels weren't converged in the cell's size or checked against measurements, and a d or f level can depend strongly on the functional from which G₀W₀ starts.", "host's_gap_eV": 1.41, "levels": {"(+1/0)": {"r²SCAN+rVV10's_level_as_percent_of_HSE06's_gap": 92, "G₀W₀'s_level_above_its_valence_band_eV": 1.4, "as_percent_of_its_gap": 99, "steps": [{"from_charge": 1, "to_charge": 0, "G₀W₀'s_level_with_the_atoms_held_eV": 2.08, "r²SCAN+rVV10's_relaxation_energy_eV": 0.75, "change_in_a_larger_supercell_eV": 0.06}]}}}}, "HSE06": {"method": {"name": "HSE06 supercell at one k-point, with the atoms relaxed from where r²SCAN+rVV10 left them after a search in PBEsol, and also from where the other hybrid did, and corrected for its size, with r²SCAN+rVV10's changes of energy in a larger supercell of 128 atoms at four k-points", "program": "Our DFT code, after the semilocal runs in VASP 6.6.1, with our own scripts for the search, the relaxations and the size correction", "known_error": "As it's run here, against 9 measured levels of interstitials (all in Si or Ge), this method was 0.13 eV off on average, or 12% of the gap (28% at worst), where guessing mid-gap is 26% off. Any that it didn't find in the gap (2) count as at its edge. That missed our pass mark, since it lacked over a fifth of the levels. It gave no value for 1 more. The tests of the method as it's run here weren't blind: the calculation, and our rules for which values count, were refined after results on those cases had been seen, though nothing was fitted to them."}, "values": {"host_band_gap_eV": 1.42, "stable_charges": [3, 1, 0], "transition_levels": [{"charges": "+3/+1", "above_valence_band_eV": 0.37, "below_conduction_band_eV": 1.04}, {"charges": "+1/0", "above_valence_band_eV": 1.38, "below_conduction_band_eV": 0.04}]}}, "DD-RSH-CAM": {"method": {"name": "DD-RSH-CAM supercell at one k-point, with the atoms relaxed from where r²SCAN+rVV10 left them after a search in PBEsol, and also from where the other hybrid did, and corrected for its size, with r²SCAN+rVV10's changes of energy in a larger supercell of 128 atoms at four k-points", "program": "Our DFT code, after the semilocal runs in VASP 6.6.1, with our own scripts for the search, the relaxations and the size correction", "known_error": "As it's run here, against 9 measured levels of interstitials (all in Si or Ge), this method was 0.23 eV off on average, or 20% of the gap (54% at worst), and mostly too high, where guessing mid-gap is 26% off. Any that it didn't find in the gap (2) count as at its edge. That missed our pass mark, since it lacked over a fifth of the levels. It gave no value for 1 more. The tests of the method as it's run here weren't blind: the calculation, and our rules for which values count, were refined after results on those cases had been seen, though nothing was fitted to them."}, "values": {"host_band_gap_eV": 1.45, "stable_charges": [3, 1, 0], "transition_levels": [{"charges": "+3/+1", "above_valence_band_eV": 0.44, "below_conduction_band_eV": 1.01}, {"charges": "+1/0", "above_valence_band_eV": 1.44, "below_conduction_band_eV": 0.02}]}}}, "agreement": "The functionals r²SCAN+rVV10, HSE06 and DD-RSH-CAM agree that this defect can turn positive (a donor level), and that it is stable at a charge of +3, +1 and 0. A level counts here however deep it is, and needn't dope the crystal. Of the levels that can be compared, (+1/0) differs most: r²SCAN+rVV10, HSE06 and DD-RSH-CAM put it 92%, 97% and 99% of the way up their gaps, and differ by 7% of the gap. These results aren't independent: the hybrids start from r²SCAN+rVV10's structures and spins, or from each other's, and try no other charge, and r²SCAN+rVV10 takes HSE06's band edges.", "formation_energy_from_the_elements_in_mid_gap": {"about": "The guest comes from its element at 0 K, and any atom that it replaces returns to its own, so no compound limits their chemical potentials. The Fermi level is in the middle of HSE06's gap, and each method has its own lowest charge there. The elements have r²SCAN's structures and magnetic orders in each method, but for weak moments and moves worth under 0.05 eV, and any change that r²SCAN found in a larger supercell is added in each. Unless it's noted otherwise, the r²SCAN and rev-vdW-DF2 values are VASP's, shifted by our DFT code's difference from it on single points in r²SCAN. The HSE06 value comes from the same code and supercells as its levels, with no dispersion forces. The rev-vdW-DF2 value comes from single points in VASP on r²SCAN's structures and spins, at each charge within 0.5 eV of the lowest in r²SCAN. HSE06's and rev-vdW-DF2's formation energies haven't been checked against measurements.", "r²SCAN+rVV10": {"program": "VASP, shifted towards our DFT code", "charge": 1, "energy_eV": 3.35}, "HSE06": {"program": "our DFT code", "charge": 1, "energy_eV": 3.44, "by_charge_with_fermi_level_at_valence_band_top_eV": {"+3": 1.99, "+1": 2.73, "0": 4.11}}, "rev-vdW-DF2": {"program": "VASP, shifted towards our DFT code", "charge": 1, "energy_eV": 3.26}, "agreement": {"on_the_sign": "they agree", "spread_eV": 0.18, "spread_as_percent_of_the_mean_size": 5}}, "explaining_quantities": {"about": "These are for the first supercell, and the charges that came out stable, except those whose energy is only an estimate. Each functional relaxes from the last one's structure, and stops once it's predicted to gain under 8 meV more (16 in r²SCAN, after its first step), so distances may be a few hundredths of an Å off its own minimum, or still the last one's. One k-point can split bonds that should be equal, by as much as 6% for a soft centre in a narrow gap, and so a splitting of that size doesn't show a real distortion. A guest's move off its site may be false too. Orbitals are Kohn–Sham ones at the supercell's one k-point, which misses the band edges, and count from that functional's own valence-band top with no correction for the cell's charge, so they aren't transition levels. The nearest atoms needn't all be bonded.", "host_band_edges_on_r²SCAN+rVV10's_structure_with_the_mean_potentials_aligned": {"r²SCAN+rVV10": {"valence_band_top_eV": 0.0, "conduction_band_bottom_eV": 1.07}, "HSE06": {"valence_band_top_eV": -0.24, "conduction_band_bottom_eV": 1.18}}, "host_static_permittivity_in_r²SCAN_principal_values": [12.5, 12.5, 12.5], "r²SCAN+rVV10": {"moments_and_shares": "within VASP's atomic spheres", "by_charge": {"+3": {"nearest_atoms_Å": {"P": [1.94, 1.98, 1.98], "In": [2.85]}, "largest_move_of_a_host_atom_Å": 0.47, "the_cell's_moment_μB": 0, "highest_filled_orbital": {"eV": -0.23, "percent_on_the_guest": 1}, "lowest_empty_orbital": {"eV": 0.94, "percent_on_the_guest": 12}}, "+1": {"nearest_atoms_Å": {"P": [1.73], "In": [2.22, 2.85, 2.99]}, "largest_move_of_a_host_atom_Å": 1.37, "the_cell's_moment_μB": 0, "highest_filled_orbital": {"eV": -0.14, "percent_on_the_guest": 0}, "lowest_empty_orbital": {"eV": 1.78, "percent_on_the_guest": 12}}, "0": {"nearest_atoms_Å": {"P": [1.78], "In": [2.21, 2.39, 2.9]}, "largest_move_of_a_host_atom_Å": 1.41, "the_cell's_moment_μB": 1, "moment_on_the_guest_μB": 0.12, "highest_filled_orbital": {"eV": 0.81, "percent_on_the_guest": 17}, "lowest_empty_orbital": {"eV": 1.46, "percent_on_the_guest": 14}}}}, "HSE06": {"moments_and_shares": "Hirshfeld's and Voronoi's, in our DFT code", "by_charge": {"+3": {"nearest_atoms_Å": {"P": [1.94, 1.97, 1.98], "In": [2.85]}, "largest_move_of_a_host_atom_Å": 0.47, "the_cell's_moment_μB": 0, "highest_filled_orbital": {"eV": -0.27, "percent_on_the_guest": 1}, "lowest_empty_orbital": {"eV": 1.41, "percent_on_the_guest": 9}}, "+1": {"nearest_atoms_Å": {"P": [1.73], "In": [2.22, 2.85, 3.0]}, "largest_move_of_a_host_atom_Å": 1.37, "the_cell's_moment_μB": 0, "highest_filled_orbital": {"eV": -0.2, "percent_on_the_guest": 1}, "lowest_empty_orbital": {"eV": 2.24, "percent_on_the_guest": 12}}, "0": {"nearest_atoms_Å": {"P": [1.78], "In": [2.22, 2.38, 2.91]}, "largest_move_of_a_host_atom_Å": 1.4, "the_cell's_moment_μB": 1, "moment_on_the_guest_μB": 0.18, "highest_filled_orbital": {"eV": 0.85, "percent_on_the_guest": 20}, "lowest_empty_orbital": {"eV": 1.89, "percent_on_the_guest": 17}}}}, "DD-RSH-CAM": {"moments_and_shares": "Hirshfeld's and Voronoi's, in our DFT code", "by_charge": {"+3": {"nearest_atoms_Å": {"P": [1.94, 1.97, 1.98], "In": [2.85]}, "largest_move_of_a_host_atom_Å": 0.47, "the_cell's_moment_μB": 0, "highest_filled_orbital": {"eV": -0.27, "percent_on_the_guest": 1}, "lowest_empty_orbital": {"eV": 1.48, "percent_on_the_guest": 9}}, "+1": {"nearest_atoms_Å": {"P": [1.73], "In": [2.23, 2.84, 2.99]}, "largest_move_of_a_host_atom_Å": 1.39, "the_cell's_moment_μB": 0, "highest_filled_orbital": {"eV": -0.2, "percent_on_the_guest": 1}, "lowest_empty_orbital": {"eV": 2.32, "percent_on_the_guest": 13}}, "0": {"nearest_atoms_Å": {"P": [1.78], "In": [2.22, 2.38, 2.9]}, "largest_move_of_a_host_atom_Å": 1.41, "the_cell's_moment_μB": 1, "moment_on_the_guest_μB": 0.17, "highest_filled_orbital": {"eV": 0.88, "percent_on_the_guest": 20}, "lowest_empty_orbital": {"eV": 1.99, "percent_on_the_guest": 17}}}}}, "structure": {"host": {"relaxed_in": "r²SCAN+rVV10", "relaxed_by": "our DFT code", "cell": {"a": 5.886}, "sites": [["In", "4a", 0, 0, 0], ["P", "4c", 0.25, 0.25, 0.25]], "starting_structure": "a measured one from the Crystallography Open Database"}, "defect_in_r²SCAN+rVV10": {"supercell_vectors_Å": [[-8.829, 0.0, 8.829], [0.0, 8.829, 8.829], [-8.829, 8.829, 0.0]], "the_16_nearest_atoms_from_the_guest_by_charge_Å": {"+3": [["P", 0.85, 1.55, -0.81], ["P", -1.58, -0.89, -0.77], ["P", 0.78, -0.87, 1.6], ["In", -0.43, 0.4, -2.79], ["In", 2.81, 0.4, 0.47], ["In", -0.47, -2.87, 0.5], ["In", -0.52, 3.36, 0.55], ["In", -3.39, 0.49, 0.55], ["In", -0.52, 0.49, 3.43], ["P", -2.02, 1.99, 2.06], ["In", 2.48, -2.54, -2.45], ["P", 1.08, -1.14, -4.02], ["P", 4.06, -1.14, -1.04], ["P", 1.06, -4.1, -1.03], ["P", -1.97, 1.92, -3.98], ["P", 4.01, 1.92, 2.0]], "+1": [["P", 0.96, 1.07, 0.96], ["In", -1.28, -1.27, -1.3], ["In", 1.79, -1.35, 1.76], ["In", -1.47, 1.88, 1.81], ["In", 1.85, 1.9, -1.46], ["P", -2.74, -2.7, 0.2], ["P", 0.2, -2.7, -2.76], ["P", -2.72, 0.24, -2.74], ["P", 0.17, -2.71, 3.12], ["P", 3.15, -2.72, 0.14], ["P", -2.77, 0.2, 3.14], ["P", 3.15, 0.2, -2.78], ["P", -2.78, 3.2, 0.14], ["P", 0.17, 3.2, -2.79], ["P", 3.21, 0.22, 3.2], ["P", 0.17, 3.24, 3.2]], "0": [["P", 1.45, -0.52, -0.9], ["In", -1.02, 1.44, 1.33], ["In", -1.2, -1.41, -1.51], ["In", 2.05, -1.49, 1.41], ["In", 2.2, 1.76, -1.78], ["P", -2.51, 0.04, 2.8], ["P", -2.45, 2.96, -0.13], ["P", -2.59, -2.93, -0.06], ["P", -2.53, 0.08, -3.08], ["P", 0.41, -2.86, 2.79], ["P", 0.4, 2.98, 2.8], ["P", 0.36, -2.85, -3.02], ["P", 0.45, 3.03, -3.09], ["P", 3.39, 0.1, 2.84], ["In", -4.03, -1.41, 1.39], ["In", -3.99, 1.56, -1.6]]}}}, "notes": {"on all the methods": ["Charges from +3 to −3 were calculated, in a supercell of 54 atoms whose images lie 12.5 Å apart. There, at one mean-value k-point, away from Γ, VASP relaxed 141 defect structures with PBEsol, and then, with r²SCAN+rVV10, the best at each charge that the defect held. A relaxation stops, often at its first step in the second functional, once it is predicted to gain under 4 meV more in the first or 8 meV in the second (16 after its first step), and that gain is counted. One that runs out of steps may have up to 50 meV left. The size correction (after Kumagai and Oba) uses a static permittivity of 12.5. Of the structures in PBEsol, 72 began from random places, at charges of +3, +2, +1, 0, −1 and −2, and six of these came to no usable end. Where PBEsol left other forms near the best there, the lowest few were relaxed in r²SCAN+rVV10 too. Last, ten in PBEsol began from the best structure of a nearby charge. That stage, with its finds carried to nearby charges, lowered the first supercell's own state by 0.20 eV at 0. Since the first supercell's size can decide between close structures, six more of them, at charges of +3, +2, +1 and −1, were relaxed in r²SCAN+rVV10 in a larger one too. So was one that came of relaxing a winner's structure at a nearby charge in the first supercell, at a charge of 0. For the charge +1 such a structure lies 0.59 eV (42% of HSE06's gap) below the earlier choice there, and 0.07 eV below it in the first supercell. It takes that one's place in both cells. A structure that was replaced didn't go on to the hybrids, in which it could be the lower.", "At a charge of −1 at least one starting structure didn't settle, or moved atoms too far out for this cell, and is left out.", "Only its likeliest places and some random ones were calculated, so a lower one may have been missed.", "A guest that takes a host atom's site, and leaves that atom between the others, can count as this defect too, but the search often misses such forms. The values aren't compared with those of the two as separate defects, which may cost less.", "Only the nearest neighbours are listed, so longer bonds may be left out.", "Every value leaves out spin–orbit coupling, which in r²SCAN+rVV10 narrows the host's gap by 0.03 eV (3%).", "The host was relaxed with its symmetry kept. On a coarser k-mesh that both codes took, VASP's gap with the supercell's PAW files differs from our DFT code's in HSE06 by −0.004 eV (−0.2%), and in DD-RSH-CAM by −0.016 eV (−1.1%).", "DD-RSH-CAM's share of exact exchange comes from the electronic permittivity in r²SCAN, and wasn't made self-consistent. Fitted to the screening in the random-phase approximation on r²SCAN's bands, its inverse range is 1.20 Å⁻¹.", "The search can still miss a lower structure. In 91 settled defects of a random sample, twelve further random starting structures at each charge that they held lowered the least energy at some Fermi level by over 0.1 eV in 11, in r²SCAN's first supercell. The median of those falls was 0.4 eV (17% of the gap), and the largest 1.9 eV. Counting unstable charges too, 27 of 424 states fell by over 0.1 eV. This record's values include no such further random structures.", "At a charge of 0, the stage with random starts replaced the search's earlier state, for a gain of under 0.5 eV. That earlier state didn't go on to any larger supercell or hybrid, where it could be the lower. ", "To scale any error here, 0.1 eV is 7.1% of this crystal's gap in HSE06. The tests and other runs of ours that the methods' notes cite mostly used earlier builds of the programs."], "on r²SCAN+rVV10": ["Aligned by the mean electrostatic potential, HSE06's valence-band top lies 0.24 eV below r²SCAN+rVV10's, and its conduction-band bottom 0.11 eV above r²SCAN+rVV10's, whose gap is 1.07 eV with the supercell's settings. Unless it is said below, a deep level stays put while those edges move, so its depth changes by that edge's shift.", "With r²SCAN+rVV10, VASP also relaxed the states that are stable or nearly so in a larger supercell, of 128 atoms whose images lie 16.6 Å apart, and corrected them likewise. That changed their energies by −0.01 eV at +3, +0.16 eV at +2, −0.04 eV at +1, +0.02 eV at 0 and −0.11 eV at −1. In that cell they and the perfect crystal were last relaxed with four k-points in place of one, which by itself changed their energies by up to 0.22 eV. The results include those changes, while the structures and the relaxation that follows a capture are the first cell's. Any other charge takes the change of the nearest one that was repeated, or of that one's earlier structure where the larger cell chose another. Counting from the valence-band top, and with the structures that the larger cell chose, the first cell alone gave (+3/+1) at 0.35 eV; (+1/0) at 1.24 eV. For the charge −1 the larger cell seems to have fallen into a lower form. Relaxed again in r²SCAN+rVV10 from DD-RSH-CAM's structure, the first cell reaches a like one, 0.05 eV below its earlier state. So at that charge r²SCAN+rVV10's structure, orbitals and any capture are that form's, as are any single points on it, while its energy is still the larger cell's.", "The level (+3/+1) takes more than one electron at once (negative U), and there the charge +2 lies 0.20 eV higher. No negative state was found to be stable in the gap (though the crossing (0/−1) lies only 0.07 eV inside the conduction band).", "At a charge of +3, it has 3 P at 1.94 to 1.98 Å. At a charge of +1, it has 1 P at 1.73 Å, and one P atom has moved 1.4 Å away from it. At a charge of 0, with one unpaired electron and 61% of the atoms' spin on one P, one B and one In, it has 1 P at 1.78 Å, and one P atom has moved 1.4 Å away from it.", "At a charge of −1 it or the atoms near it can rearrange, but the best such structure that was found misses being stable by 0.07 eV where it comes nearest: it has 1 P at 1.91 Å and 1 In at 2.27 Å, and one P atom has moved 2.1 Å away from it.", "From its element at 0 K, whatever else that would form, it costs 0.28 eV less.", "At a charge of +3 the defect can capture an electron from the conduction-band bottom, which frees 0.88 eV. The atoms then move, by 3.3 amu^½ Å in mass-weighted distance, and give 0.15 eV to phonons. By the forces that set off that motion, the phonons' mean energy is 24 meV. Any error in HSE06's gap passes into these energies. The two charges' structures weren't found in matching places and orientations, and copies that are alike in the crystal can differ in energy in this supercell at its one k-point. So the final state was relaxed again from its copy nearest the initial structure, and ended 0.18 eV higher. The forces lead towards that copy, so the relaxation and distance above are to it. This capture is at the level (+3/+2), 0.53 eV above the valence-band top and 0.88 eV below the conduction-band bottom. That isn't among the levels above, since the state at a charge of +2 misses being stable by 0.20 eV where it comes nearest. In that state, with one unpaired electron and 65% of the atoms' spin on one B and three In, it has 3 P at 2.00 Å. In our tests of an earlier version of this method in GaN, emission peaks were 0.15 to 0.9 eV too low, or 4 to 26% of its gap. In r²SCAN+rVV10 a larger supercell with four k-points makes the relaxation energy 60% higher. Neither cell's value is known to be right. This capture's own is the first cell's, so it and the distance, Huang–Rhys factor, barrier and emission that go with it can't be trusted. The zero-phonon line doesn't depend on it.", "With the Fermi level at the valence-band top, the formation energy is 9.57 eV at a charge of −3. By these runs that charge is never stable, and in a larger cell the defect may not keep it.", "The chemical potentials rest on energies at 0 K in r²SCAN+rVV10, by our DFT code, of the elements, the host and any competing phases, each relaxed within its symmetry and searched for lower magnetic states in small cells. Those phases were picked from lists of known and predicted crystals by earlier calculations and learned potentials' estimates, so one may have been missed. Unmeasured cells that seem to be only the host with a little of the guest weren't counted."], "on HSE06": ["Our DFT code then relaxed the perfect cell and eight of the defect's structures in HSE06, on the same lattice but without dispersion forces. The perfect cell's atoms hardly moved. The valence-band top is the perfect cell's highest level, moved by HSE06's step from its k-point to the true top, and the gap of 1.4 eV is HSE06's by our DFT code.", "At each structure's end our DFT code searched for a lower electronic state, with the net spin free. The atoms were held in that search, so it can miss a state that is lower only once they have moved. For the states that count it found none more than 0.03 eV lower.", "At a charge of −1 the defect was also relaxed from the structure and spin that it has in DD-RSH-CAM, which gave no clearly lower state that it holds tightly.", "With r²SCAN+rVV10, VASP also relaxed the states that are stable or nearly so in a larger supercell, of 128 atoms whose images lie 16.6 Å apart, and corrected them likewise. That changed their energies by −0.01 eV at +3, +0.16 eV at +2, −0.04 eV at +1, +0.02 eV at 0 and −0.11 eV at −1. In that cell they and the perfect crystal were last relaxed with four k-points in place of one, which by itself changed their energies by up to 0.22 eV. HSE06 wasn't run in that cell, and its energies at those charges are given the same changes. Any other charge takes the change of the nearest one that was repeated, or of that one's earlier structure where the larger cell chose another.", "As the Fermi level rises through the gap, the defect's charge goes from +3 to +1, then 0. (+3/+1) lies 0.37 eV above the valence-band top and 1.04 eV below the conduction-band bottom. It takes more than one electron at once (negative U), and there the charge +2 lies 0.25 eV higher. (+1/0) lies 1.38 eV above the valence-band top and 0.04 eV below the conduction-band bottom. No negative state was found to be stable in the gap (though the crossing (0/−1) lies only 0.08 eV inside the conduction band).", "Counting from the valence-band top, the study from r²SCAN+rVV10's energies, in the same gap, has (+3/+1) at 0.34 eV; (+1/0) at 1.30 eV.", "At a charge of +3, it has 3 P at 1.94 to 1.98 Å. At a charge of +1, it has 1 P at 1.73 Å, and one P atom has moved 1.4 Å away from it. At a charge of 0, with one unpaired electron and 57% of the atoms' spin on one P, one B and one In, it has 1 P at 1.78 Å, and one P atom has moved 1.4 Å away from it.", "At a charge of −1 it can rearrange, but the best such structure that was found misses being stable by 0.08 eV where it comes nearest: it has 1 P at 1.91 Å and 1 In at 2.27 Å, and one P atom has moved 2.1 Å away from it.", "The defect's own relaxation in HSE06 gained 0.02 eV at +3, 0.02 eV at +2, 0.01 eV at +1, 0.01 eV at 0, 0.12 eV at −1, 0.03 eV at −2 and 0.02 eV at −3.", "The following capture's numbers are only for information, and aren't settled, since one of its two states isn't counted as stable. At a charge of +3 the defect can capture an electron from the conduction-band bottom, which frees 0.80 eV. The atoms then move, by 3.2 amu^½ Å in mass-weighted distance, and give 0.15 eV to phonons, so the emission peaks at 0.65 eV. By the forces that set off that motion, the phonons' mean energy is 26 meV, and so the Huang–Rhys factor is 5.7. That makes the band 0.15 eV wide at half its height in the cold, and 0.21 eV at 300 K. The two states' parabolas cross 0.72 eV up, which is the classical barrier to capture without light. Any error in HSE06's gap passes into these energies. The two charges' structures weren't found in matching places and orientations, and copies that are alike in the crystal can differ in energy in this supercell at its one k-point. So the final state was relaxed again from its copy nearest the initial structure, and ended 0.19 eV higher. The forces lead towards that copy, so the relaxation and distance above are to it. This capture is at the level (+3/+2), 0.62 eV above the valence-band top and 0.80 eV below the conduction-band bottom. That isn't among the levels above, since the state at a charge of +2 misses being stable by 0.25 eV where it comes nearest. In that state, with one unpaired electron and 50% of the atoms' spin on three In and one B, it has 3 P at 1.99 Å."], "on DD-RSH-CAM": ["Our DFT code then relaxed the perfect cell and eight of the defect's structures in DD-RSH-CAM, on the same lattice but without dispersion forces. The perfect cell's atoms hardly moved. The valence-band top is the perfect cell's highest level, moved by DD-RSH-CAM's step from its k-point to the true top, and the gap of 1.5 eV is DD-RSH-CAM's by our DFT code. DD-RSH-CAM's share of exact exchange falls from 100% at short range to 10% at long range, which is the inverse of the crystal's electronic permittivity, and is half way between at 0.4 Å.", "At each structure's end our DFT code searched for a lower electronic state, with the net spin free. The atoms were held in that search, so it can miss a state that is lower only once they have moved. For the states that count it found none more than 0.03 eV lower.", "At a charge of −1 the defect was also relaxed from the structure and spin that it has in HSE06, which gave the state that counts, whose gain on relaxing is from there.", "With r²SCAN+rVV10, VASP also relaxed the states that are stable or nearly so in a larger supercell, of 128 atoms whose images lie 16.6 Å apart, and corrected them likewise. That changed their energies by −0.01 eV at +3, +0.16 eV at +2, −0.04 eV at +1, +0.02 eV at 0 and −0.11 eV at −1. In that cell they and the perfect crystal were last relaxed with four k-points in place of one, which by itself changed their energies by up to 0.22 eV. DD-RSH-CAM wasn't run in that cell, and its energies at those charges are given the same changes. Any other charge takes the change of the nearest one that was repeated, or of that one's earlier structure where the larger cell chose another. An exception is a charge of −1, where DD-RSH-CAM's energy is changed by −0.06 eV instead. There the larger cell seems to have fallen into a lower form that DD-RSH-CAM's cell already has, and whose gain would otherwise count twice. Relaxed in r²SCAN+rVV10 from DD-RSH-CAM's structure, and corrected likewise, the first cell too ends below its earlier energy, by at least the part that is left out.", "As the Fermi level rises through the gap, the defect's charge goes from +3 to +1, then 0. (+3/+1) lies 0.44 eV above the valence-band top and 1.01 eV below the conduction-band bottom. It takes more than one electron at once (negative U), and there the charge +2 lies 0.18 eV higher. (+1/0) lies 1.44 eV above the valence-band top and 0.02 eV below the conduction-band bottom. No negative state was found to be stable in the gap (though the crossing (0/−1) lies only 0.06 eV inside the conduction band).", "Counting from the valence-band top, the study from r²SCAN+rVV10's energies, in HSE06's gap of 1.4 eV, has (+3/+1) at 0.34 eV; (+1/0) at 1.30 eV. That puts (+3/+1) 1.08 eV and (+1/0) 0.11 eV below HSE06's conduction-band bottom.", "At a charge of +3, it has 3 P at 1.94 to 1.98 Å. At a charge of +1, it has 1 P at 1.73 Å, and one P atom has moved 1.4 Å away from it. At a charge of 0, with one unpaired electron and 56% of the atoms' spin on one P, one B and one In, it has 1 P at 1.78 Å, and one P atom has moved 1.4 Å away from it.", "At a charge of −1 it can rearrange, but the best such structure that was found misses being stable by 0.06 eV where it comes nearest: it has 1 P at 1.91 Å and 1 In at 2.27 Å, and one P atom has moved 2.1 Å away from it.", "The defect's own relaxation in DD-RSH-CAM gained 0.01 eV at +3, 0.01 eV at +2, 0.01 eV at +1, 0.01 eV at 0, 0.01 eV at −1, 0.01 eV at −2 and 0.01 eV at −3.", "The following capture's numbers are only for information, and aren't settled, since one of its two states isn't counted as stable. At a charge of +3 the defect can capture an electron from the conduction-band bottom, which frees 0.82 eV. The atoms then move, by 3.2 amu^½ Å in mass-weighted distance, and give 0.15 eV to phonons, so the emission peaks at 0.68 eV. By the forces that set off that motion, the phonons' mean energy is 25 meV, and so the Huang–Rhys factor is 5.9. That makes the band 0.14 eV wide at half its height in the cold, and 0.21 eV at 300 K. The two states' parabolas cross 0.77 eV up, which is the classical barrier to capture without light. Any error in DD-RSH-CAM's gap passes into these energies. The two charges' structures weren't found in matching places and orientations, and copies that are alike in the crystal can differ in energy in this supercell at its one k-point. So the final state was relaxed again from its copy nearest the initial structure, and ended 0.20 eV higher. The forces lead towards that copy, so the relaxation and distance above are to it. This capture is at the level (+3/+2), 0.63 eV above the valence-band top and 0.82 eV below the conduction-band bottom. That isn't among the levels above, since the state at a charge of +2 misses being stable by 0.18 eV where it comes nearest. In that state, with one unpaired electron and 49% of the atoms' spin on three In and one B, it has 3 P at 1.99 Å."]}, "run_times": ["HSE06 single point, with a search for lower states, in our DFT code (54 atoms): 10 s on one H200.", "HSE06 relaxation, with a search for lower states, in our DFT code (54 atoms): 12 s on one H200.", "HSE06 band edges of the host in our DFT code (2 atoms): 5 s on 16 vCPUs (AMD EPYC).", "HSE06 relaxation, with a search for lower states, in our DFT code, 10 runs (54 to 55 atoms): 127 to 806 s each on 8 vCPUs (AMD EPYC, Intel Xeon).", "DD-RSH-CAM single point, with a search for lower states, in our DFT code (54 atoms): 14 s on one H200.", "DD-RSH-CAM relaxation, with a search for lower states, in our DFT code (54 atoms): 10 s on one H200.", "DD-RSH-CAM band edges of the host in our DFT code (2 atoms): 6 s on 16 vCPUs (AMD EPYC).", "DD-RSH-CAM relaxation, with a search for lower states, in our DFT code, 9 runs (55 atoms): 216 to 955 s each on 8 vCPUs (AMD EPYC, Intel Xeon).", "HSE06 single point, with a search for lower states, in our DFT code (55 atoms): 209 s on 8 vCPUs (Intel Xeon).", "DD-RSH-CAM single point, with a search for lower states, in our DFT code (55 atoms): 235 s on 8 vCPUs (AMD EPYC).", "HSE06 single point of a reference in our DFT code (12 atoms): 18 s on 8 vCPUs (AMD EPYC).", "r²SCAN+rVV10 single point, with a search for lower states, in our DFT code, 4 runs (54 to 55 atoms): 31 to 69 s each on 8 vCPUs (AMD EPYC, Intel Xeon).", "r²SCAN+rVV10 single point of a reference in our DFT code (12 atoms): 3 s on 8 vCPUs (AMD EPYC).", "G₀W₀ of the host in our DFT code (2 atoms): 5 s on 16 vCPUs (AMD EPYC).", "G₀W₀ of a doped supercell in our DFT code (55 atoms): 381 s on 16 vCPUs (Intel Xeon)."]}